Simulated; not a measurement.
{"formula": "Ca3Ir2Ga2", "space_group": "Pbcm", "property": "orbital make-up of the electronic states", "method": {"name": "r²SCAN, with Löwdin's projections of the states", "program": "our DFT code", "known_error": "In our tests on 61 crystals, our DFT code and VASP agreed within 0.05 eV on a centre and 1 point on a share nine times in ten, but another choice of orbitals often changes a share by 10 to 60% of itself, and typically moves a centre by 0.1 eV, or by 0.3 for an early metal's d and 0.7 for a metal's p."}, "notes": ["Our DFT code projects the states on free atoms' orbitals, made orthogonal by Löwdin's method, and our own script averages over energy, so counts and shares are approximate.", "A shell's centre is the mean energy of the middle 80% of its filled states, over all its element's atoms, and its marks are the means around their 10% and 90% points. Its count includes its share of the bonds, so a formally empty shell has one too.", "Energies are from the Fermi level, and states are counted down to −12 eV, or −17 for Ga 4s and Ga 4p. A shell may have gaps between its marks, so its centre is a mean and needn't be a level. Weight in a distant band can pull a mark far out, and the centre too.", "Densities of states are of both spins, and are converged to about 5%, except beside narrow peaks and in dips. Those at the Fermi level are averaged over about 0.1 eV, so beside a steep edge they take in its tail.", "The rest of the states lies in shells that aren't named, such as most elements' outer s, or in no orbital, as between the atoms. Most metals' empty p shells aren't projected on, so their neighbours' counts and shares take in part of that weight.", "The empty d shell of Ca is projected on for the shares, and not for the counts.", "The d shell of Ca is wide enough to take in part of the neighbours' states, so its weight at the Fermi level can be too high.", "These states are calculated without spin–orbit coupling, which would split Ir 5d."], "structure": {"cell": {"a": 5.756, "b": 7.775, "c": 13.787}, "sites": [["Ca", "4d", 0.1279, 0.2413, 0.25], ["Ca", "8e", 0.3591, 0.6068, 0.5963], ["Ir", "8e", 0.1436, 0.5262, 0.0926], ["Ga", "4c", 0.0959, 0.25, 0], ["Ga", "4d", 0.3364, 0.5856, 0.25]], "relaxed_in": "r²SCAN", "starting_structure": "a calculated one from the Alexandria database"}, "values": {"filled_shells": {"Ir 5d": {"electrons_per_atom": 8.4, "centre_eV": -2.2, "lower_mark_eV": -3.6, "upper_mark_eV": -1.1}, "Ga 4s": {"electrons_per_atom": 1.5, "centre_eV": -6.53, "lower_mark_eV": -8.0, "upper_mark_eV": -2.4}, "Ga 4p": {"electrons_per_atom": 2.7, "centre_eV": -2.43, "lower_mark_eV": -4.3, "upper_mark_eV": -0.4}}, "states_at_the_fermi_level_per_eV_per_atom": 0.38, "mean_states_per_eV_per_atom_in_ranges_from_the_fermi_level": {"−1.5 to 0 eV": 0.51, "−0.3 to 0 eV": 0.46, "0 to 0.3 eV": 0.47, "0 to 1.5 eV": 0.48}, "shares_at_the_fermi_level_percent": {"Ga 4p": 39, "Ir 5d": 24, "Ca 3d": 22, "Ga 4s": 2, "the rest": 11}, "states_at_the_fermi_level_per_eV_per_atom_of_its_element": {"Ca 3d": 0.2, "Ir 5d": 0.33, "Ga 4s": 0.033, "Ga 4p": 0.53}}, "ground_state": {"method": "r²SCAN", "program": "our DFT code", "energy_above_hull_meV_per_atom": 0, "magnetic_order": "none"}, "notes_on_the_results": {"notes": ["Within 1.5 eV of the Fermi level the density of states, per eV and atom and averaged over about 0.1 eV, is highest (0.86) at the lower end of that range. Within 1.5 eV of the Fermi level it is lowest (0.36) at +0.65 eV."]}, "run_times": {"this_property": ["Our DFT code, r²SCAN single point with density of states, 2 runs (28 atoms, 90 k-points, 540-point k-mesh for the density of states): 3.4 to 3.5 min each on 16 vCPUs (Intel Xeon).", "Of these, the runs added for the analysis of the shells (methods run: r²SCAN) used 54 vCPU-minutes.", "Of these, the runs added for the analysis of the Fermi level (methods run: r²SCAN) used 55 vCPU-minutes.", "A calculation may also rest on runs that weren't added for it."]}}